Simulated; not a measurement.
{"formula": "YMg11Ag", "space_group": "C2/m", "property": "plasma frequency and Fermi velocity", "method": {"name": "r²SCAN", "program": "The DFT code and BoltzTraP2 26.3.1", "known_error": "In our tests on 28 metals, its plasma frequencies missed the measured ones by 13% in the median and were mostly too high, most of all in the magnets Fe and FeSn, at 1.7 and 2.6 times the measured."}, "notes": ["BoltzTraP2 interpolated the bands from 4599 irreducible k-points. The sums over the Fermi surface are at 300 K, without spin–orbit coupling. The plasma frequency is Drude's, unscreened. All electrons are taken to have one mean free path λ, which isn't calculated. Correlations that make electrons heavier are left out."], "values": {"plasma_frequency_eV": 4.31, "rms_fermi_velocity_1e5_m_per_s": 6.55, "resistivity_times_mean_free_path_1e-16_ohm_m2": 18.6, "lowest_plasma_frequency_eV": 3.93, "highest_plasma_frequency_eV": 4.98, "resistivity_times_mean_free_path_along_best_axis_1e-16_ohm_m2": 14.7, "resistivity_times_mean_free_path_along_worst_axis_1e-16_ohm_m2": 21.6}, "structure": {"cell": {"a": 5.74, "b": 14.378, "c": 7.652, "beta": 111.11}, "sites": [["Y", "2a", 0, 0, 0], ["Mg", "2c", 0, 0, 0.5], ["Mg", "4e", 0.25, 0.25, 0], ["Mg", "8j", 0.0995, 0.3964, 0.2151], ["Mg", "8j", 0.1815, 0.1719, 0.3555], ["Ag", "2d", 0, 0.5, 0.5]], "relaxed_in": "r²SCAN", "starting_structure": "a calculated one from the Alexandria database"}, "ground_state": {"method": "r²SCAN", "program": "dft", "energy_above_hull_meV_per_atom": 4, "magnetic_order": "none"}, "notes_on_the_results": {"notes": ["The plasma frequency is 4.98 eV along a, 3.93 along b and 3.93 normal to the ab plane, with a root mean square of 4.31. On their own k-mesh, these sums have 0.38 states per eV and atom at the Fermi level.", "The resistivity times λ is 14.7 × 10⁻¹⁶ Ω m² at 3° from a, 21.3 at 3° from the normal to the ab plane and 21.6 along b, with a harmonic mean of 18.6."]}, "run_times": {"this_property": ["r²SCAN single point with band energies, 11 runs (13 atoms, 192 k-points): from 13 s (bands at 97 k-points) to 59 s (bands at 1,646 k-points) on 16 vCPUs (AMD EPYC), summing to 5.5 min.", "BoltzTraP2, band interpolation and Boltzmann transport, 4 runs (13 atoms, 7 bands): from 5 s (97 irreducible k-points) to 19 s (1,646 irreducible k-points) on 4 vCPUs (AMD EPYC), summing to 37 s.", "BoltzTraP2, band interpolation and Boltzmann transport (13 atoms, 7 bands, 4,599 irreducible k-points): 52 s on 32 vCPUs (Intel Xeon).", "Together these used 2.0 vCPU-hours."]}}